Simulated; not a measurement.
{"formula": "BaCe2ZnN4", "space_group": "Cmcm", "property": "refractive index and optical absorption", "method": {"name": "r²SCAN by independent particles, moved to HSE06's gap, without excitons, local fields, phonons or spin–orbit coupling", "program": "dft", "known_error": "In our tests on 54 crystals with direct gaps over 1.2 eV, it missed the refractive index measured below the gap by 3% on average, while Abbe numbers were about a quarter too high, and absorption near the edge was often only half the measured."}, "notes": ["r²SCAN misplaces the f levels of Ce, so the transitions from or to them are unreliable.", "The onsets share the error of HSE06's gap. In our three tests on gaps that end in an empty f level, HSE06 without spin–orbit coupling lay 0 to 1.1 eV above the measured optical gap.", "Coordinates of k are in the reciprocal axes of the conventional cell.", "The remaining notes are on the crystal's structure and ground state.", "The gap in r²SCAN is typically 20 to 30% too narrow, by our tests."], "caution": "Some of these results are doubtful; see the notes after them.", "values": {"refractive_index_at_long_wavelengths": 2.8, "electronic_permittivity": 7.87, "refractive_index_at_589_nm": 3.18, "refractive_index_at_589_nm_by_polarisation": {"along a": 3.22, "along b": 3.17, "along c": 3.15}, "birefringence_at_long_wavelengths": 0.05, "birefringence_at_589_nm": 0.072, "abbe_number": null, "onset_of_direct_absorption_at_1_per_μm_eV": 2.41, "onset_above_band_gap_eV": 0.23, "onset_of_direct_absorption_at_10_per_μm_eV": 2.71, "direct_absorption_at_589_nm_per_μm": 0, "efficiency_of_an_ideal_solar_cell_0.5_μm_thick_by_direct_absorption_percent": 12.9}, "structure": {"cell": {"a": 3.616, "b": 12.083, "c": 11.878}, "sites": [["Ba", "4c", 0, 0.0988, 0.25], ["Ce", "8f", 0, 0.3672, 0.0529], ["Zn", "4c", 0, 0.8301, 0.25], ["N", "4a", 0, 0, 0], ["N", "4c", 0, 0.4195, 0.25], ["N", "8f", 0, 0.2533, 0.6046]], "relaxed_in": "r²SCAN", "starting_structure": "a calculated one from the Alexandria database"}, "ground_state": {"method": "r²SCAN", "program": "dft", "energy_above_hull_meV_per_atom": 0, "magnetic_order": "none"}, "notes_on_the_results": {"notes": ["Every transition is moved up by 0.86 eV, which makes the least direct gap 2.35 eV, as in HSE06. The band gap in HSE06 is 2.19 eV, and without phonons nothing is absorbed between the two.", "The transition across r²SCAN's least direct gap, at the zone-boundary point k = (0.5, 0.5, 0), is weak: its Kane energy 2|p|²/m is 0.03 eV, as a mean over polarisations (0.00 along a, 0.00 along b and 0.10 along c). No transition at that point up to 3.0 eV higher has a mean Kane energy of 1 eV.", "The polarisations' onsets lie close together: their spread, from where one reaches 1 per μm to where all do, is 0.07 eV.", "Up to 9 eV, the mean ε₂, smoothed by 0.1 eV, has peaks of 10 at 3.6 eV and 6.3 at 7.5 eV.", "The mean index rises by 0.5710 from 656 to 486 nm, for an Abbe number of 3.8, which doesn't count, since the crystal absorbs at or near those wavelengths.", "Sunlight (AM1.5G) offers 10.8 mA/cm² above the band gap of 2.19 eV, of which a film 500 nm thick on a mirror, with no reflection at its front, absorbs 7.5 by direct transitions. With only the radiative loss of a perfect absorber with that gap, a film's efficiency would be 12.9%.", "Spin–orbit coupling, which is left out, narrows the band gap by 0.09 eV, and may move the onsets by as much."]}, "run_times": {"this_property": ["HSE06 single point (16 atoms, 96 k-points): 3.5 min on 16 vCPUs (Intel Xeon).", "r²SCAN single point with independent-particle optics (16 atoms, 80 k-points, 40-point k-mesh for the optics, 178 bands, k·p interpolation between the k-points): 2.6 min on 4 vCPUs (Intel Xeon).", "r²SCAN single point with independent-particle optics (16 atoms, 80 k-points, 1 k-point for the optics, 80 empty bands): 83 s on 4 vCPUs (Intel Xeon).", "Together these used 72 vCPU-minutes."]}}